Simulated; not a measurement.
{"formula": "ScGa(BO3)2", "space_group": "R-3", "property": "spin–orbit splittings at the band edges", "method": {"name": "r²SCAN with spin–orbit coupling", "program": "dft", "known_error": "In our tests on 11 semiconductors with no atom heavier than tellurium, r²SCAN's split-off energies were typically 5% under the measured ones (in Carrier and Wei, arXiv:cond-mat/0403409), while its gaps are usually too narrow, and its spin splittings have had only one test against measurement (Sakano et al., arXiv:1205.3005)."}, "notes": ["The bands, and so the gap, were made self-consistent with spin–orbit coupling, with no atom moved.", "The crystal has an inversion, which with time reversal keeps every level twofold, so no band's spins are split.", "Coordinates of k are in the reciprocal axes of the conventional cell.", "The remaining notes are on the crystal's structure and ground state.", "The gap in r²SCAN is typically 20 to 30% too narrow, by our tests."], "values": {"r²SCAN_gap_without_the_coupling_eV": 5.04, "r²SCAN_gap_with_the_coupling_eV": 5.04, "valence_top_at": "zone-boundary point k = (0.5, 0, 0.5)", "conduction_bottom_at": "zone-boundary point k = (0, 0.5, 1)", "valence_spin_splitting_meV": 0, "valence_spin_splitting_coefficient_α_eV_Å": 0, "conduction_spin_splitting_meV": 0, "conduction_spin_splitting_coefficient_α_eV_Å": 0}, "structure": {"cell": {"a": 4.659, "c": 14.808}, "sites": [["Sc", "3a", 0, 0, 0], ["Ga", "3b", 0, 0, 0.5], ["B", "6c", 0, 0, 0.2442], ["O", "18f", 0.0129, 0.3018, 0.2461]], "relaxed_in": "r²SCAN", "starting_structure": "a calculated one, made by putting other elements into a structure from the Materials Project or the Crystallography Open Database and relaxing it with the learned potential PET-OMat"}, "ground_state": {"method": "r²SCAN", "program": "dft", "energy_above_hull_meV_per_atom": 0, "magnetic_order": "none"}, "notes_on_the_results": {"notes": ["Without the coupling, neither edge is a threefold level that lies clear of the other bands, so no split-off energy is given."]}, "run_times": {"this_property": ["r²SCAN+SOC single point with band energies (10 atoms, 100 k-points, with a search for the band edges over many further k-points): 7 s on 16 vCPUs (AMD EPYC)."]}}